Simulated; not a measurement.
{"fragment": "H", "formula": "H", "covered_by": "I*, 12 in the cell, or 8.6 a nm²", "face": "Al₃Ti(110)", "about": "Part of a network of reactions for the thermal atomic layer deposition of Al3Ti on itself. The slab was cut from the crystal at rev-vdW-DF2's lattice (a = 3.833, c = 8.610 Å), and is 8.1 Å thick, with its lowest 57% of atoms held and Al outermost. In rev-vdW-DF2 it had the lowest surface energy of 23 endings of 9 low-index faces that aren't polar, each in its smallest cell, at chemical potentials midway between those of the film's equilibria with its two neighbouring solids. In rev-vdW-DF2's tests of this slab with Cl, CO and an adatom, a finer k-mesh than the energies' moved an energy of adsorption by up to 0.03 eV (1.9%), a wider cell (where the site was the same) by 0.007 eV (0.5%), and more held layers by 0.07 eV (4.5%), where the percentages are of those energies' mean size.", "method": "Plane-wave PAW DFT in our DFT code. rev-vdW-DF2 made the structures and vibrations, from starts that learned potentials proposed, and r²SCAN+rVV10, optB88-vdW and RPBE are single points on those structures. optB88-vdW is close kin to rev-vdW-DF2, so their agreement shows little. RPBE has no dispersion, so it binds large fragments too weakly, to the slab and to each other. A star marks what is adsorbed. Energies are electronic, with no zero-point energy unless they say so. PET-MAD ran with D3 dispersion. The slab is Al66Ti18, with its lowest 48 atoms held, in a cell of 1.40 nm² by 25 Å, with a dipole correction. Its k-mesh is 2×2 shifted for structures and 3×3 shifted for energies, which are extrapolated from a Gaussian smearing of 0.2 eV. Each energy had a search for lower electronic states. rev-vdW-DF2's also tested for a magnet, and the other methods have spin only where it found one. In a bond or a structure the slab's atoms are marked (s) and the layer's (l), and z is from the slab's highest atom under the layer alone. Atoms count as bonded within 1.22 times the sum of their covalent radii plus 0.1 Å, and hollows of different stacking aren't told apart. Wavenumbers are with the slab held still, so by the reduced mass the stretch of a bond to one of its atoms is too low, by up to about half where that atom is much the lighter. The layer is held still too, so the stretch of a heavy atom's bond to one of its light atoms can be several times too low. The layer's copies are spectators, and whatever the equation names is added to them. Every structure has that same count, which stay whole on the slab but are arranged anew, and its energy is taken against the layer alone, as its own search arranged it, which needn't be the lowest way. What is added can squeeze the spectators into the rest of a small cell, which can cost more than on a wide face at this coverage. Only a metal atom that is added, bare or in a complex, may bond to spectators, and not if one of its ligands is their like. Any other bond to one counts as another species, and so as another step. Whether such a layer would form, or last at a process's temperature, isn't tested here.", "the_layer_alone_in_rev-vdW-DF2": {"copies_by_their_bonds": {"I to 2 Al and 1 Ti": 5, "I to 1 Al": 5, "I to 2 Al": 2}, "it_rebuilds_the_face": "It moves atoms of the slab by up to about 1.7 Å."}, "known_errors": ["Against 9 binding energies of H, O and small molecules on Ru, Rh and Ir, derived from measurements, the mean absolute error was 0.33 eV (29% of the mean size) in rev-vdW-DF2, 0.49 (43%) in r²SCAN+rVV10, 0.33 (29%) in optB88-vdW and 0.29 (25%) in RPBE. In rev-vdW-DF2, all of them were too strong. RPBE's error is mostly that of NH₃ and two alkanes, which it binds too weakly or not at all. In rev-vdW-DF2, 7 differences between them of over 0.2 eV (0.61 on average) were 25% off, and 100% had the right sign. So rev-vdW-DF2 missed our pass mark (0.2 eV and 25%, with differences under 50% off and 85% right in sign). Trends between faces are barely tested. No measured case had a halogen, a precursor or a large ligand, or was on Mo or a compound.", "That check is of clean faces. Among spectators only two values were checked, water's binding among O on Ru and CO's barrier to burning among O on Rh (with 0.44 of a layer, against the measured 0.5), and the mean absolute error was 0.18 eV (20% of the mean size) in rev-vdW-DF2, 0.33 (37%) in r²SCAN+rVV10, 0.18 (21%) in optB88-vdW and 0.27 (30%) in RPBE. These are too few for a pass.", "A lower arrangement may exist. A fragment that is no step's reactant has seldom had such a start.", "Of 161 random states and tops on covered faces, a search twice as long from another seed found one lower by over 0.1 eV for 29 (18%), by 1.12 eV at most, and only a higher one for 25. It found one for 1 of the 2 that had none.", "In 14 random cases with no spin in the narrower cells, VASP's r²SCAN+rVV10 gave the saddles' heights over their two ends within 0.008 eV of this program's on average (1.0% of their mean size), and 0.04 eV at worst."], "search": "The learned potential PET-MAD relaxed 124 starts, and then 96 changes to the lowest. Some were set aside, as one of the slab's atoms left its site (17 starts); a spectator rose out of contact with the slab (10 starts); two spectators came within bonding distance (6 starts); it bonded to a spectator (3 starts). Another learned potential relaxed the lowest again. DFT relaxed 3 of the proposed structures.", "reaction": "0.5 H2(g) → H*", "its_energy_eV": {"covered": {"rev-vdW-DF2": -0.26, "r²SCAN+rVV10": -0.34, "optB88-vdW": -0.27, "RPBE": -0.11, "range": "0.23 eV, 94% of their mean size (0.08 eV without RPBE)", "signs": "agree"}, "clean": {"rev-vdW-DF2": -0.15, "r²SCAN+rVV10": -0.18, "optB88-vdW": -0.14, "RPBE": 0.01}}, "rise_from_the_clean_face_eV": {"rev-vdW-DF2": -0.11, "r²SCAN+rVV10": -0.16, "optB88-vdW": -0.13, "RPBE": -0.12, "range": "0.05 eV, 38% of their mean size (0.05 eV without RPBE)", "signs": "agree"}, "in_rev-vdW-DF2": {"bonded": "H to 2 Al and 1 Ti", "bonded_on_the_clean_face": "H to 2 Al and 1 Ti", "bonds_to_the_slab_Å": {"H1–Ti(s)": [1.82], "H1–Al(s)": [1.84, 1.86]}, "bader_charge_e": -0.83, "work_function_eV": {"the_layer_alone": 5.18, "with_it": 5.19}, "wavenumbers_cm-1": "796 1035 1335", "to_the_nearest_spectators_Å": ["H1–I(l) 2.69", "H1–I(l) 3.38", "H1–I(l) 4.90"], "structure_Å": "H1 0.00 0.00 -2.07; Al(s) -0.03 1.04 -3.62; Ti(s) -1.38 -1.14 -2.39; Al(s) 1.28 -1.31 -2.31; I(l) -1.59 0.26 0.08; I(l) 2.14 -0.61 0.47; I(l) -0.82 -3.26 1.50"}, "doubts": ["Some of these results are doubtful; see the notes after them."], "notes_on_the_results": {"doubts": ["H*, with the layer, moves an atom of the slab by about 1.91 Å, so it doesn't simply lie on the face as that was cut.", "In rev-vdW-DF2 1 of 3 starts of H* didn't stay as they were. The lowest of those moved an atom of the surface by 2.5 Å, 0.51 eV below the given state, which may be short-lived."]}, "run_times": ["a search for a fragment's layers with the learned potential PET-MAD (102 atoms): 2,331 s on 16 vCPUs (AMD EPYC).", "anneals by molecular dynamics, and relaxations with a learned potential, and not DFT (96 atoms): 116 s on one shared H100.", "relaxations with a learned potential, and not DFT, 2 runs (96 to 97 atoms): 1 to 3 s each on one shared H100.", "rev-vdW-DF2 relaxation of a slab in our DFT code, 8 runs (96 to 97 atoms): 54 to 167 s each on 16 vCPUs (AMD EPYC, Intel Xeon).", "rev-vdW-DF2 single point on a slab in our DFT code, with a search for lower electronic states, 5 runs (96 to 97 atoms): 41 to 366 s each on 16 vCPUs (AMD EPYC, Intel Xeon).", "a search for a fragment's poses with the learned potential PET-MAD (85 atoms): 64 s on 16 vCPUs (Intel Xeon).", "a search for a fragment's poses among spectators with the learned potential PET-MAD (97 atoms): 613 s on 16 vCPUs (AMD EPYC).", "r²SCAN+rVV10 single point on a slab in our DFT code, with a search for lower electronic states, 3 runs (96 to 97 atoms): 143 to 253 s each on 16 vCPUs (AMD EPYC, Intel Xeon).", "optB88-vdW single point on a slab in our DFT code, with a search for lower electronic states, 3 runs (96 to 97 atoms): 52 to 228 s each on 16 vCPUs (AMD EPYC, Intel Xeon).", "RPBE single point on a slab in our DFT code, with a search for lower electronic states, 3 runs (96 to 97 atoms): 34 to 75 s each on 16 vCPUs (AMD EPYC, Intel Xeon).", "rev-vdW-DF2 force constants of an adsorbate by finite differences in our DFT code (97 atoms): 63 s on 16 vCPUs (AMD EPYC)."]}